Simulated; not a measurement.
{"formula": "C18H24N2O10S2", "space_group": "P-1", "property": "refractive index and optical absorption", "method": {"name": "r²SCAN+rVV10 by independent particles, moved to HSE06's gap, without excitons, local fields, phonons or spin–orbit coupling", "program": "dft", "known_error": "In our tests on three crystals of molecules or rare-gas atoms the refractive index was 6 to 9% too high, partly because their relaxed cells are denser than the measured ones."}, "notes": ["Local fields, which are strong in a molecule or a molecular ion, would lower the index most along its bonds, and can halve the birefringence, though they hardly changed a carbonate's.", "The onsets rest on HSE06's gap, which is too narrow in such crystals, and leave out excitons, which lower a real edge and so take back much of that error, or reverse it. In our two tests, that gap lay 0.3 and 0.4 eV above the measured edge of absorption.", "Coordinates of k are in the reciprocal axes of the conventional cell.", "The remaining notes are on the crystal's structure and ground state.", "In a crystal of molecules, the gap in r²SCAN+rVV10 was typically 35 to 45% narrower than by G₀W₀ in our tests."], "values": {"refractive_index_at_long_wavelengths": 1.75, "electronic_permittivity": 3.05, "refractive_index_at_589_nm": 1.8, "refractive_index_at_589_nm_by_polarisation": {"at 21° from b": 1.58, "at 36° from a": 1.82, "at 29° from c": 1.97}, "birefringence_at_long_wavelengths": 0.321, "birefringence_at_589_nm": 0.397, "abbe_number": 19, "onset_of_direct_absorption_at_1_per_μm_eV": 3.95, "onset_above_band_gap_eV": 0.0, "onset_of_direct_absorption_at_10_per_μm_eV": 3.97, "direct_absorption_at_589_nm_per_μm": 0, "efficiency_of_an_ideal_solar_cell_0.5_μm_thick_by_direct_absorption_percent": 0.0}, "structure": {"cell": {"a": 5.249, "b": 7.178, "c": 13.35, "alpha": 98.76, "beta": 90.47, "gamma": 97.82}, "sites": [["C", "2i", 0.0141, 0.4313, 0.2654], ["C", "2i", 0.0475, 0.5361, 0.5526], ["C", "2i", 0.0934, 0.1481, 0.8223], ["C", "2i", 0.1026, 0.4993, 0.3641], ["C", "2i", 0.1424, 0.0934, 0.633], ["C", "2i", 0.2319, 0.6697, 0.7519], ["C", "2i", 0.2714, 0.1673, 0.7345], ["C", "2i", 0.291, 0.6438, 0.5725], ["C", "2i", 0.3839, 0.709, 0.6708], ["H", "2i", 0, 0.0025, 0.8206], ["H", "2i", 0.0572, 0.7613, 0.1775], ["H", "2i", 0.1234, 0.2058, 0.9801], ["H", "2i", 0.1361, 0.4544, 0.202], ["H", "2i", 0.2095, 0.0563, 0.4901], ["H", "2i", 0.2926, 0.5805, 0.3755], ["H", "2i", 0.3411, 0.3429, 0.9235], ["H", "2i", 0.374, 0.1123, 0.9249], ["H", "2i", 0.3526, 0.3162, 0.7346], ["H", "2i", 0.4355, 0.0901, 0.7408], ["H", "2i", 0.4126, 0.6783, 0.5111], ["H", "2i", 0.4259, 0.21, 0.3157], ["O", "2i", 0.085, 0.9769, 0.3784], ["O", "2i", 0.1485, 0.7547, 0.9438], ["O", "2i", 0.2988, 0.111, 0.5576], ["O", "2i", 0.4931, 0.5677, 0.8932], ["O", "2i", 0.4543, 0.0959, 0.121], ["N", "2i", 0.2436, 0.2063, 0.9195], ["S", "2i", 0.3633, 0.7299, 0.8769]], "relaxed_in": "r²SCAN+rVV10", "starting_structure": "a measured one from the Crystallography Open Database"}, "ground_state": {"method": "r²SCAN+rVV10", "program": "dft", "energy_above_hull_meV_per_atom": 150, "magnetic_order": "none"}, "notes_on_the_results": {"notes": ["Every transition is moved up by 0.68 eV, which makes the least direct gap 3.95 eV, as in HSE06. That is also its band gap.", "The transition across r²SCAN+rVV10's least direct gap, at the zone-boundary point k = (0.5, 0, 0), is allowed: its Kane energy 2|p|²/m is 2.18 eV, as a mean over polarisations.", "Some polarisation reaches 1 per μm at 3.95 eV, and each has done so by 5.17 eV. But they don't all reach it at once until 5.41 eV.", "Up to 11 eV, the mean ε₂, smoothed by 0.1 eV, has 6 peaks, of which the lowest in energy and the most prominent are 3.8 at 4.2 eV, 2.7 at 5.6 eV, 1.0 at 6.4 eV and 1.5 at 7.9 eV.", "The remaining notes are on the crystal's structure and ground state.", "Its volume ends 6% smaller than in the measured structure from which it began. The calculation leaves out thermal and zero-point expansion."]}, "run_times": {"this_property": ["HSE06 single point with band energies (56 atoms, 12 k-points, bands at 6 k-points): 20 s on 16 vCPUs (AMD EPYC).", "r²SCAN+rVV10 single point with independent-particle optics (56 atoms, 40 k-points, 20-point k-mesh for the optics, 215 bands, k·p interpolation between the k-points): 62 s on 16 vCPUs (Intel Xeon).", "r²SCAN+rVV10 single point with independent-particle optics (56 atoms, 40 k-points, 1 k-point for the optics, 76 empty bands): 20 s on 16 vCPUs (AMD EPYC).", "Together these used 27 vCPU-minutes."]}}